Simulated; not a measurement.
{"formula": "HfPd2Pt", "space_group": "I4/mmm", "property": "Bader charges", "method": {"name": "r²SCAN, with Bader's analysis of the density", "program": "our DFT code", "known_error": "In our tests on over 100 crystals, our DFT code's and VASP's mean charges of an element differed by 0.01 e in the median, and by about 0.3 e at most, in perchlorates, where our DFT code's match a calculation with all the electrons."}, "notes": ["A Bader charge is not an oxidation state: in a salt it's usually smaller, and in an alloy it also counts how the atoms share the space.", "Our own script averages the atoms' charges, and gives any maximum of the density on a bond between two like atoms of a non-metal or metalloid to those atoms.", "Electrons between the atoms, as in an electride, count as an atom's unless the density has a maximum there.", "The values leave out spin–orbit coupling."], "structure": {"cell": {"a": 3.974, "c": 8.106}, "sites": [["Hf", "2a", 0, 0, 0], ["Pd", "4d", 0, 0.5, 0.25], ["Pt", "2b", 0, 0, 0.5]], "relaxed_in": "r²SCAN", "starting_structure": "a calculated one from the Alexandria database"}, "values": {"mean_charges_e": {"Hf": 1.88, "Pd": -0.48, "Pt": -0.91}, "mean_basin_volumes_Å3": {"Hf": 12.2, "Pd": 16.3, "Pt": 19.2}}, "ground_state": {"method": "r²SCAN", "program": "our DFT code", "energy_above_hull_meV_per_atom": 77, "magnetic_order": "none"}, "notes_on_the_results": {"notes": ["The remaining notes are on the crystal's structure and ground state.", "The crystal lies 77 meV per atom above another structure of this formula, one from Alexandria in space group P4/mmm."]}, "run_times": {"this_property": ["Our DFT code, r²SCAN single point with Bader charges (4 atoms, 3,200 k-points): 42 s on 4 vCPUs (Intel Xeon)."]}}